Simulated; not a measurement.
{"formula": "KErO2", "space_group": "R-3m", "property": "point defect", "of": {"defect": "K vacancy"}, "method": {"name": "HSE06 supercell at one k-point, with the atoms held where r²SCAN left them after a search in PBEsol, and corrected for its size", "program": "VASP 6.6.1, with our DFT code for the band gap and the permittivities, and pydefect 0.10.1 for the correction", "known_error": "This sort of defect wasn't checked systematically, but donors' levels deeper than 0.1 eV were 0.3 eV from measured ones on average, and anion vacancies' 0.5 eV; it binds localised holes less deeply than our study in r²SCAN, by up to 2 eV in the widest gaps."}, "notes": ["Charges from +3 to −1 were calculated, in a supercell of 64 atoms whose images lie 10.0 Å apart. There, at one mean-value k-point, away from Γ, VASP relaxed 13 defect structures with PBEsol, and then, with r²SCAN, the best at each charge that the defect held. A relaxation stops, often at its first step in the second functional, once it is predicted to gain under 4 meV more in the first or 8 meV in the second, and that gain is counted. One that runs out of steps may have up to 50 meV left. The size correction (after Kumagai and Oba) uses a static permittivity of 8.4 to 15.4 by axis.", "Only the nearest neighbours are listed, so longer bonds may be left out.", "The remaining notes are on the crystal's structure and ground state.", "Er is calculated as trivalent, with its 4f electrons held in the core, so their moment and levels are left out. Its PAW file is pslibrary's, regenerated with an added f projector that was set by agreement with VASP.", "The gap in r²SCAN is usually too narrow, but the 4f levels that are left out, above all Pr's and Tb's, can really lie inside a wide gap, and make the real one narrower still."], "caution": "Some of these results are doubtful; see the notes after them.", "structure": {"cell": {"a": 3.409, "c": 18.545}, "sites": [["K", "3a", 0, 0, 0], ["Er", "3b", 0, 0, 0.5], ["O", "6c", 0, 0, 0.2282]], "relaxed_in": "r²SCAN", "starting_structure": "a calculated one from the Materials Project"}, "values": {"host_band_gap_eV": 5.64, "stable_charges": null, "transition_levels": [{"charges": "+1/0", "above_valence_band_eV": null, "below_conduction_band_eV": null}, {"charges": "0/-1", "above_valence_band_eV": null, "below_conduction_band_eV": null}]}, "ground_state": {"method": "r²SCAN", "program": "our DFT code", "energy_above_hull_meV_per_atom": 0, "magnetic_order_without_4f_moments": "none"}, "notes_on_the_results": {"notes": ["VASP then ran HSE06 on three of the defect's structures and on the perfect cell, with the atoms held. Those are the states that were stable in r²SCAN or might become so, and the hybrid hasn't tested any other charge. The valence-band top is the perfect cell's highest level, moved by r²SCAN's step from its k-point to the true top, and the gap of 5.6 eV is HSE06's by our DFT code. The 4f electrons of Er are held in the core, so any band edge, level or trapping that they would bring is left out.", "As the Fermi level rises through the gap, the defect's charge seems to go from +1 to 0, then −1. (+1/0) isn't settled: at a charge of 0, the study in r²SCAN, with self-interaction taken out, traps its hole, and the hybrid binds it less than that study does, and by under 0.6 eV if at all, on a structure from that study. The charge of +1 may not be stable at all, since the state at a charge of 0 may lie lower. (0/−1) isn't settled: at a charge of 0, the study in r²SCAN, with self-interaction taken out, traps its hole, and the hybrid binds it less than that study does, and by under 0.6 eV if at all, on a structure from that study. Whatever that state's energy, the charges +1 and −1 cross 0.38 eV above the valence-band top and 5.26 eV below the conduction-band bottom, so the acceptor level is at least that deep.", "Counting from the valence-band top, the study from r²SCAN's energies, in the same gap, has (0/−1) at 0.95 eV. That study's energy at a charge of 0 isn't plain r²SCAN's, whose self-interaction tends to spread a carrier. The trapped hole's energy is taken from its orbital, as calculated in the same structure without that carrier.", "At a charge of −1, its 6 nearest O (at first 2.77 Å away) move about 0.05 Å outwards. At a charge of +1, one O atom nearby moves 1.0 Å towards the site, and then has 1 O at 1.54 Å, while one other O atom moves 1.0 Å towards the site.", "At a charge of +1, HSE06 leaves a force of 0.7 eV/Å, net of any in the perfect cell, on an atom, so that state might gain up to some tenths of an eV by relaxing. With self-interaction taken out, the study in r²SCAN traps a hole 0.95 eV from the valence-band top, at a charge of 0. Methods can differ by half an eV or more on such a carrier, even on one structure.", "These further numbers aren't settled. A state at a charge of 0 isn't counted, since a carrier is bound less than in r²SCAN with its self-interaction taken out. If it is counted, then by HSE06's own states, at +1, 0 and −1, (+1/0) lies 0.28 eV above the valence-band top, and (0/−1) lies 0.48 eV above the valence-band top.", "No starting structure put a second hole into the first one's distortion, so a state with two may lie lower than any here, which would deepen its level or add one.", "HSE06 often makes so wide a gap too narrow, by a few tenths of an eV or, in the widest, by over 2 eV, so levels may lie further from one edge or both than is given, and one just inside the true gap may be missed.", "The remaining notes are on the crystal's structure and ground state.", "Learned potentials relaxed some other structures of this formula and put them higher, and DFT didn't calculate them, so one may still be lower."]}, "run_times": {"this_property": ["Our DFT code, r²SCAN single point (4 atoms, 196 k-points): 5 s on 4 vCPUs (AMD EPYC).", "Our DFT code, HSE06 single point with band energies (4 atoms, 100 k-points, bands at 1 k-point): 14 s on 16 vCPUs (AMD EPYC).", "Our DFT code, r²SCAN single point with band energies (4 atoms, 432 k-points, bands at 4 k-points): 6 s on 4 vCPUs (AMD EPYC).", "Our DFT code, r²SCAN DFPT Γ-point phonons, permittivity and Born charges with their ground state (4 atoms, 196 k-points, 256-point k-mesh for the field's response in a reduced basis, 480-point k-mesh for the sum of the electric susceptibility): 1.8 min on 4 vCPUs (AMD EPYC).", "pydefect, finite-size charge corrections, 18 runs: 2 to 3 s each on 4 vCPUs (AMD EPYC), summing to 39 s.", "Its runs, timed or not, include those on the perfect crystal, and the semilocal search for the defect's structures."]}}